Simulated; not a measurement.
{"formula": "Cs3SrHg2F9", "space_group": "P-3m1", "property": "Bader charges", "method": {"name": "r²SCAN, with Bader's analysis of the density", "program": "our DFT code", "known_error": "In our tests on over 100 crystals, our DFT code's and VASP's mean charges of an element differed by 0.01 e in the median, and by about 0.3 e at most, in perchlorates, where our DFT code's match a calculation with all the electrons."}, "notes": ["Sites are numbered by element in the order of the structure's list, and are given only where an element's atoms differ by 0.05 e or more.", "A Bader charge is not an oxidation state: in a salt it's usually smaller, and in an alloy it also counts how the atoms share the space.", "Our own script averages the atoms' charges, and gives any maximum of the density on a bond between two like atoms of a non-metal or metalloid to those atoms.", "The values leave out spin–orbit coupling.", "The remaining notes are on the crystal's structure and ground state.", "The gap of a halide in r²SCAN is typically 25 to 35% too narrow, by our tests.", "With spin–orbit coupling a gap in r²SCAN is usually too narrow, so it needn't be nearer the real one than the gap without."], "structure": {"cell": {"a": 6.561, "c": 8.061}, "sites": [["Cs", "1a", 0, 0, 0], ["Cs", "2d", "1/3", "2/3", 0.3225], ["Sr", "1b", 0, 0, 0.5], ["Hg", "2d", "1/3", "2/3", 0.836], ["F", "3e", 0.5, 0, 0], ["F", "6i", 0.1691, 0.8309, 0.6722]], "relaxed_in": "r²SCAN", "starting_structure": "a calculated one from the Alexandria database"}, "values": {"mean_charges_e": {"Cs": 0.92, "Sr": 1.69, "Hg": 1.31, "F": -0.79}, "charges_of_unlike_sites_e": {"F1": -0.75, "F2": -0.8}, "mean_basin_volumes_Å3": {"Cs": 34.7, "Sr": 16.2, "Hg": 17.7, "F": 16.1}}, "ground_state": {"method": "r²SCAN", "program": "our DFT code", "energy_above_hull_meV_per_atom": 16, "magnetic_order": "none"}, "run_times": {"this_property": ["Our DFT code, r²SCAN single point with Bader charges (15 atoms, 144 k-points): 13 s on 4 vCPUs (Intel Xeon)."]}}